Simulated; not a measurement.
{"step": "Mo((CH3)3CN)2(N(CH3)2)2* → Mo(CH3C(CH2)(CH3)N)((CH3)3CN)(N(CH3)2)2* + H*", "covered_by": "H*, 13 in the cell, or 7.8 a nm²", "face": "Mo(321)", "about": "Part of a network of reactions for the thermal atomic layer deposition of Mo on itself. The slab was cut from the crystal at rev-vdW-DF2's lattice (a = 3.149 Å), and is 8.2 Å thick, with its lowest 45% of atoms held. It has narrow (110) terraces, between close-packed steps. In rev-vdW-DF2's tests of this slab with Cl, CO and an adatom, a finer k-mesh than the energies' moved an energy of adsorption by up to 0.02 eV (0.9%), a wider cell (where the site was the same) by 0.010 eV (0.5%), and more held layers by 0.007 eV (0.4%), where the percentages are of those energies' mean size.", "method": "Plane-wave PAW DFT in our DFT code. rev-vdW-DF2 made the structures and vibrations, from starts that learned potentials proposed, and r²SCAN+rVV10, optB88-vdW and RPBE are single points on those structures. optB88-vdW is close kin to rev-vdW-DF2, so their agreement shows little. RPBE has no dispersion, so it binds large fragments too weakly, to the slab and to each other. A star marks what is adsorbed. Energies are electronic, with no zero-point energy unless they say so. PET-MAD ran with D3 dispersion. The slab is Mo99, with its lowest 45 atoms held, in a cell of 1.67 nm² by 27.5 Å, with a dipole correction. Its k-mesh is 2×2 shifted for structures and 2×2 shifted for energies, which are extrapolated from a Gaussian smearing of 0.2 eV. Each energy had a search for lower electronic states. rev-vdW-DF2's also tested for a magnet, and the other methods have spin only where it found one. In a bond or a structure the slab's atoms are marked (s) and the layer's (l), and z is from the slab's highest atom under the layer alone. Atoms count as bonded within 1.22 times the sum of their covalent radii plus 0.1 Å, and hollows of different stacking aren't told apart. Wavenumbers are with the slab held still, so by the reduced mass the stretch of a bond to one of its atoms is too low, by up to about half where that atom is much the lighter. The layer is held still too, so the stretch of a heavy atom's bond to one of its light atoms can be several times too low. The layer's copies are spectators, and whatever the equation names is added to them. Every structure has that same count, which stay whole on the slab but are arranged anew, and its energy is taken against the layer alone, as its own search arranged it, which needn't be the lowest way. What is added can squeeze the spectators into the rest of a small cell, which can cost more than on a wide face at this coverage. Only a metal atom that is added, bare or in a complex, may bond to spectators, and not if one of its ligands is their like. Any other bond to one counts as another species, and so as another step. Whether such a layer would form, or last at a process's temperature, isn't tested here. Each reactant and product is at its lowest found, in a cell of its own with the whole layer. But Mo((CH3)3CN)2(N(CH3)2)2* was sought by landing the free molecule, so a lower form may lie behind a barrier. A path may pass through such a form, and the values still count from the given one.", "the_layer_alone_in_rev-vdW-DF2": {"copies_by_their_bonds": {"H to 2 Mo": 9, "H to 3 Mo": 4}}, "search": "The learned potential PET-MAD began 18 scans and 40 guesses with the bonds half made, tried tops in 64 further arrangements of the spectators, and refined the lowest. A further search put DFT's top on the clean face among the spectators. DFT tried only the lowest few paths, and a lower one may exist. Moves between sites, of the spectators too, are taken to be faster than the step.", "known_errors": ["Against 15 barriers of small molecules on Ru, Rh, Ir and NiAl, derived from measurements (three are those of functionals that match molecular beams, one of them RPBE), the mean absolute error was 0.41 eV (46% of the mean size) in rev-vdW-DF2, 0.50 (55%) in r²SCAN+rVV10, 0.35 (39%) in optB88-vdW and 0.16 (18%) in RPBE. On average rev-vdW-DF2 put the 7 from the gas 0.56 eV (77%) too low, the 5 splittings on the surface 0.29 eV (31%) too low and the 3 recombinations 0.28 eV (22%) too high. In rev-vdW-DF2, 29 differences between them of over 0.2 eV (0.87 on average) were 58% off, and 86% had the right sign. So rev-vdW-DF2 missed our pass mark (0.2 eV and 25%, with differences under 50% off and 85% right in sign). RPBE met it. Trends between faces are barely tested. No measured case had a halogen, a precursor or a large ligand, or was on Mo or a silicide.", "In all 26 whole reactions that were checked against tabulated enthalpies (of metal halides, carbonyls and RuO₄), all four methods put the way from the gaseous precursor to the film too far uphill, by a mean 1.6 to 1.9 eV a molecule (47% to 57% of the mean size). Their spread doesn't show this error, and how it's shared among the steps is unknown.", "That check is of clean faces. Among spectators only two values were checked, water's binding among O on Ru and CO's barrier to burning among O on Rh (with 0.44 of a layer, against the measured 0.5), and the mean absolute error was 0.18 eV (20% of the mean size) in rev-vdW-DF2, 0.33 (37%) in r²SCAN+rVV10, 0.18 (21%) in optB88-vdW and 0.27 (30%) in RPBE. These are too few for a pass.", "A lower arrangement may exist. A fragment that is no step's reactant has seldom had such a start.", "Of 161 random states and tops on covered faces, a search twice as long from another seed found one lower by over 0.1 eV for 29 (18%), by 1.12 eV at most, and only a higher one for 25. It found one for 1 of the 2 that had none.", "In 14 random cases with no spin in the narrower cells, VASP's r²SCAN+rVV10 gave the saddles' heights over their two ends within 0.008 eV of this program's on average (1.0% of their mean size), and 0.04 eV at worst."], "outcome": "The top is a saddle that was converged on DFT's forces, with a negative curvature along its mode. DFT relaxations from its two sides gave the structures before and after it. Those could stop at 0.05 eV/Å, so either may be a shelf and no true minimum.", "top_above_the_reactants_eV": {"covered": {"rev-vdW-DF2": 0.57, "r²SCAN+rVV10": 0.64, "optB88-vdW": 0.65, "RPBE": 0.64, "range": "0.08 eV, 13% of their mean size (0.08 eV without RPBE)"}}, "top_above_the_free_molecule_eV": {"covered": {"rev-vdW-DF2": -3.55, "r²SCAN+rVV10": -4.09, "optB88-vdW": -3.41, "RPBE": 0.84, "range": "4.93 eV, 166% of their mean size (0.68 eV without RPBE)", "signs": "differ, but only by RPBE's"}}, "entrance": "PET-MAD pressed the molecule through the layer onto the slab and lifted it off in several ways, and DFT relaxed only the highest point of the lowest one or two, with the height of its centre held and springs that keep its bonds from stretching far, which can raise it. A point whose layer then moved by over 0.8 Å is passed over, so the easiest way in may be lower. It lay 3.3 Å from the slab, and at -0.55 eV against the free molecule in rev-vdW-DF2. So no clear barrier over the gas was seen, but the potential may hide one further in.", "rates": {"about": "By transition-state theory, at kT/h over the highest in free energy of the top and the two sides, with no tunnelling, diffusion or count of equivalent paths. Where two fragments meet, a constant is per site, and is to be multiplied by both coverages. The adsorbate's atoms vibrate harmonically on a rigid slab, with imaginary modes and those under 50 cm⁻¹ raised to that, which understates the entropy of what is loosely bound. They leave out the layer's own vibrations and the entropy of its arrangements. The products apart have no energy here, so no rise to them is counted.", "°C": [200, 300, 400], "forward": {"rev-vdW-DF2_zero_point_change_to_the_top_eV": -0.14, "rev-vdW-DF2_prefactor_over_the_top_at_300_°C_per_s": "2.7e+12", "log10_rate_constant_per_s": {"rev-vdW-DF2": [7.8, 8.6, 9.2], "r²SCAN+rVV10": [7.1, 8.0, 8.7], "optB88-vdW": [6.9, 7.9, 8.6], "RPBE": [7.0, 8.0, 8.7], "range": [0.9, 0.7, 0.6], "range_without_RPBE": [0.9, 0.7, 0.6]}}, "from_the_gas": {"about": "Of an ideal gas that is trapped at every collision, and then either leaves or takes this step, on 15 sites a nm². It assumes a free way to where the path begins, which may be a ready hole in the layer, so the real chance may be orders of magnitude lower.", "collisions_per_site_and_s_at_10_Pa": [4500.0, 4100.0, 3700.0], "log10_chance_per_collision_if_the_way_in_is_free": {"rev-vdW-DF2": [0.0, 0.0, 0.0], "r²SCAN+rVV10": [0.0, 0.0, 0.0], "optB88-vdW": [0.0, 0.0, 0.0], "RPBE": [-18.6, -17.2, -16.2], "range": [18.6, 17.2, 16.2], "range_without_RPBE": [0.0, 0.0, 0.0]}}}, "in_rev-vdW-DF2": {"apart": {"Mo((CH3)3CN)2(N(CH3)2)2*": "Mo to 3 Mo; N to 2 Mo (×2); N to 1 Mo", "H*": "H to 2 Mo"}, "along_the_path": {"before": {"eV_against_the_top_on_the_structures_mesh": -0.56, "parting_C21–H24_Å": 1.11, "bonded": "Mo to 3 Mo; N to 2 Mo (×2); N to 1 Mo"}, "top": {"eV_against_the_top_on_the_structures_mesh": 0.0, "parting_C21–H24_Å": 1.53, "bonded": "Mo to 3 Mo; N to 2 Mo (×2); C to 1 Mo; H to 2 Mo; N to 1 Mo"}, "after": {"eV_against_the_top_on_the_structures_mesh": -0.52, "parting_C21–H24_Å": 2.28, "bonded": "Mo to 3 Mo; N to 2 Mo (×2); C to 1 Mo; C to 2 Mo; H to 3 Mo; H to 1 Mo; N to 1 Mo"}}, "at_the_top": {"bonds_to_the_slab_Å": {"Mo1–Mo(s)": [2.48, 2.69, 3.04], "N15–Mo(s)": [2.02, 2.23], "C21–Mo(s)": [2.35], "H24–Mo(s)": [1.86, 2.08], "N29–Mo(s)": [2.06, 2.17], "N34–Mo(s)": [2.32]}, "own_bonds_Å": {"C2–C6": 1.53, "C6–C7": 1.55, "C6–C11": 1.54, "Mo1–N15": 2.19, "C6–N15": 1.51, "C16–C20": 1.53, "C20–C21": 1.56, "C20–C25": 1.54, "Mo1–N29": 2.12, "C20–N29": 1.5, "Mo1–N34": 2.19, "C30–N34": 1.46, "N34–C35": 1.47, "Mo1–N43": 1.98, "C39–N43": 1.45, "N43–C44": 1.46}, "bader_charge_e": -1.67, "bader_charges_e": {"Mo1": 1.31, "C2": 0.02, "C6": 0.32, "C7": -0.01, "C11": 0.01, "N15": -1.18, "C16": 0.01, "C20": 0.35, "C21": -0.26, "C25": 0.02, "N29": -1.18, "C30": 0.3, "N34": -1.09, "C35": 0.31, "C39": 0.33, "N43": -1.05, "C44": 0.33}, "work_function_eV": {"the_layer_alone": 5.14, "with_it": 3.72}, "wavenumbers_cm-1": "1048i 58 59 74 78 88 103 119 128 135 137 149 162 166 172 187 191 203 216 218 227 231 234 254 264 273 283 288 292 296 305 323 335 349 354 368 380 397 412 424 433 470 492 501 508 515 533 565 599 648 754 756 854 856 877 884 898 910 911 926 927 935 970 993 1002 1006 1022 1050 1054 1057 1068 1097 1102 1106 1125 1130 1135 1155 1184 1201 1202 1208 1215 1310 1326 1334 1338 1353 1364 1371 1376 1386 1389 1390 1397 1404 1409 1414 1415 1419 1421 1427 1430 1431 1435 1436 1441 1449 1451 1455 1461 1488 2624 2739 2849 2867 2869 2896 2903 2913 2921 2933 2936 2945 2952 2954 2954 2963 2981 2994 2994 3005 3010 3026 3028 3037 3039 3051 3061 3066 3072", "to_the_nearest_spectators_Å": ["H17–H(l) 2.13", "H32–H(l) 2.17", "H24–H(l) 2.20"]}}, "notes": ["In RPBE the reactant lies above the free molecule at this structure, so barriers and rates from that state mean little there."], "doubts": ["Some of these results are doubtful; see the notes after them."], "notes_on_the_results": {"doubts": ["In rev-vdW-DF2 3 of 7 starts of Mo((CH3)3CN)2(N(CH3)2)2* on the clean face didn't stay as they were. The lowest of those became Mo((CH3)3CN)2(N(CH3)2)* + N(CH3)2*, 1.67 eV below the given state, which may be short-lived."]}, "run_times": ["a search for a fragment's layers with the learned potential PET-MAD (139 atoms): 1,909 s on 16 vCPUs (AMD EPYC).", "anneals by molecular dynamics, and relaxations with a learned potential, and not DFT (112 atoms): 108 s on one shared H100.", "relaxations with a learned potential, and not DFT (112 atoms): 1 s on one shared H100.", "rev-vdW-DF2 relaxation of a slab in our DFT code, 4 runs (112 atoms): 96 to 201 s each on 16 vCPUs (Intel Xeon).", "rev-vdW-DF2 single point on a slab in our DFT code, with a search for lower electronic states, 4 runs (112 to 159 atoms): 76 to 1,024 s each on 16 vCPUs (AMD EPYC, Intel Xeon).", "a search for a fragment's poses with the learned potential PET-MAD (146 atoms): 4,624 s on 16 vCPUs (Intel Xeon).", "a search for a step's saddles with the learned potential PET-MAD, 3 runs (146 to 159 atoms): 435 to 3,076 s each on 16 vCPUs (AMD EPYC, Intel Xeon).", "a search for a fragment's poses among spectators with the learned potential PET-MAD (159 atoms): 2,766 s on 16 vCPUs (Intel Xeon).", "rev-vdW-DF2 search for a saddle and its ends in our DFT code, with the learned potential PET-MAD choosing the steps, 2 runs (159 atoms): 4,112 to 11,392 s each on 16 vCPUs (AMD EPYC, Intel Xeon).", "r²SCAN+rVV10 single point on a slab in our DFT code, with a search for lower electronic states, 2 runs (112 to 159 atoms): 555 to 574 s each on 16 vCPUs (Intel Xeon).", "optB88-vdW single point on a slab in our DFT code, with a search for lower electronic states, 2 runs (112 to 159 atoms): 76 to 261 s each on 16 vCPUs (AMD EPYC, Intel Xeon).", "RPBE single point on a slab in our DFT code, with a search for lower electronic states, 2 runs (112 to 159 atoms): 54 to 149 s each on 16 vCPUs (AMD EPYC, Intel Xeon).", "rev-vdW-DF2 force constants of an adsorbate by finite differences in our DFT code, 8 runs (159 atoms): 1,315 to 3,178 s each on 16 vCPUs (AMD EPYC, Intel Xeon)."]}